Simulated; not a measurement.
{"formula": "C2H8N6NiS2", "space_group": "P2_1/c", "property": "band gap", "method": {"name": "HSE06, without phonons or spin–orbit coupling, but for the values that name the coupling", "program": "dft", "known_error": ""}, "notes": ["HSE06's band edges were sought on its k-mesh, at points where the ground state's bands lie at or near their edges, and where its own levels pointed to a narrower gap. So a place that symmetry doesn't fix is usually taken from those bands, and is only rough.", "Coordinates of k are in the reciprocal axes of the conventional cell."], "values": {"band_gap_eV": 3.63, "gap_type": "indirect", "valence_top_at": "Γ", "conduction_bottom_at": "near k = (0, 0, 0.43)", "least_direct_gap_eV": 3.71, "least_direct_gap_at": "Γ", "band_gap_with_spin_orbit_eV": 3.6}, "structure": {"cell": {"a": 9.28, "b": 6.819, "c": 5.881, "beta": 97.11}, "sites": [["Ni", "2a", 0, 0, 0], ["C", "4e", 0.3101, 0.044, 0.1588], ["N", "4e", 0.1616, 0.5826, 0.3558], ["N", "4e", 0.3069, 0.5414, 0.4604], ["N", "4e", 0.4365, 0.1098, 0.2684], ["H", "4e", 0.1546, 0.7319, 0.3285], ["H", "4e", 0.1537, 0.5195, 0.1962], ["H", "4e", 0.4393, 0.1664, 0.4271], ["H", "4e", 0.4679, 0.5807, 0.2974], ["S", "4e", 0.1519, 0.0837, 0.2899]], "relaxed_in": "r²SCAN+rVV10", "starting_structure": "a measured one from the Crystallography Open Database"}, "ground_state": {"method": "r²SCAN+rVV10", "program": "dft", "energy_above_hull_meV_per_atom": 165, "band_gap_eV": 1.78, "magnetic_order": "none"}, "notes_on_the_results": {"notes": ["The gap with spin–orbit coupling is HSE06's, less the 0.03 eV that the coupling takes from the gap in r²SCAN on this structure.", "The remaining notes are on the crystal's structure and ground state.", "Its volume ends 6% smaller than in the measured structure from which it began. The calculation leaves out thermal and zero-point expansion."]}, "run_times": {"this_property": ["HSE06 single point with band energies (38 atoms, 30 k-points, bands at 8 k-points): 41 s on 16 vCPUs (AMD EPYC).", "r²SCAN single point (38 atoms, 24 k-points): 10 s on 4 vCPUs (AMD EPYC).", "r²SCAN single point (38 atoms, 120 k-points): 13 s on 16 vCPUs (AMD EPYC).", "r²SCAN single point with band energies, 3 runs (38 atoms, 24 k-points): from 10 s (bands at 37 k-points) to 18 s (bands at 52 k-points) on 16 vCPUs, summing to 40 s.", "r²SCAN+SOC single point with band energies (38 atoms, 24 k-points, with a search for the band edges over many further k-points): 32 s on 16 vCPUs (Intel Xeon).", "Together these used 34 vCPU-minutes.", "Of these, the runs added for a study of the band edges with spin–orbit coupling (methods run: r²SCAN, r²SCAN+SOC) used 23 vCPU-minutes.", "A calculation may also rest on runs that weren't added for it."]}}